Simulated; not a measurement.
{"formula": "Na4NpSb3Te8", "space_group": "R-3m", "property": "orbital make-up of the electronic states", "method": {"name": "r²SCAN+rVV10, with Löwdin's projections of the states", "program": "our DFT code", "known_error": "In our tests on 61 crystals, our DFT code and VASP agreed within 0.05 eV on a centre and 1 point on a share nine times in ten, but another choice of orbitals often changes a share by 10 to 60% of itself, and typically moves a centre by 0.1 eV, or by 0.3 for an early metal's d and 0.7 for a metal's p."}, "notes": ["Our DFT code projects the states on free atoms' orbitals, made orthogonal by Löwdin's method, and our own script averages over energy, so counts and shares are approximate.", "A shell's centre is the mean energy of the middle 80% of its filled states, over all its element's atoms, and its marks are the means around their 10% and 90% points. Its count includes its share of the bonds, so a formally empty shell has one too.", "Energies are from the valence-band top, and states are counted down to −12 eV, or −17 for Np 6d, Sb 5s, Sb 5p, Te 5s and Te 5p. A shell may have gaps between its marks, so its centre is a mean and needn't be a level. Weight in a distant band can pull a mark far out, and the centre too.", "In reality the 5f states of Np are much changed by spin–orbit coupling and by correlation, which are left out, so their figures are only a rough guide.", "The shares of the highest filled and the lowest empty state are means over any states that are degenerate with them. Those within 0.3 eV can differ, since a flatter band nearby can outweigh that state.", "The rest of the states lies in shells that aren't named, such as most elements' outer s, or in no orbital, as between the atoms. Most metals' empty p shells aren't projected on, so their neighbours' counts and shares take in part of that weight.", "The d shell of Np is wide enough to take in part of the neighbours' states, so its weight in the filled states can be too high.", "These states are calculated without spin–orbit coupling, which would split Sb 5p and Te 5p, and could mix or swap the make-up of the band edges.", "The remaining notes are on the crystal's structure and ground state.", "A partly filled 5f shell has several states in r²SCAN, and a calculation can end in one that is up to 0.1 eV per atom above the lowest, with another gap and another ranking of the magnetic orders.", "The ground state's moments on neptunium are the spins alone, without the orbital moments that spin–orbit coupling brings. The real moments on neptunium, and their order, may be quite different, or they may vanish.", "The ground state's band edges weren't searched for again with spin–orbit coupling, so its gap with that may be too wide. The ground state's two gaps alone don't show whether spin–orbit coupling has inverted the bands.", "With moments on an open 5f shell, the gap in r²SCAN+rVV10 was typically one to two thirds of HSE06's in our tests, both without spin–orbit coupling, which may narrow them.", "With spin–orbit coupling a gap in r²SCAN+rVV10 is usually too narrow, unless the bands are inverted, so it needn't be nearer the real one than the gap without.", "r²SCAN+rVV10 can choose the wrong magnetic order, or give one to a crystal that really has none."], "values": {"filled_shells": {"Np 6d": {"electrons_per_atom": 2.0, "centre_eV": null, "lower_mark_eV": null, "upper_mark_eV": -1.1}, "Np 5f": {"electrons_per_atom": 4.2, "centre_eV": -0.42, "lower_mark_eV": -1.4, "upper_mark_eV": -0.1}, "Sb 5s": {"electrons_per_atom": 2.0, "centre_eV": -8.67, "lower_mark_eV": -12.1, "upper_mark_eV": -1.3}, "Sb 5p": {"electrons_per_atom": 2.6, "centre_eV": null, "lower_mark_eV": null, "upper_mark_eV": -2.4}, "Te 5s": {"electrons_per_atom": 1.8, "centre_eV": -10.79, "lower_mark_eV": -11.9, "upper_mark_eV": -8.1}, "Te 5p": {"electrons_per_atom": 4.6, "centre_eV": -2.21, "lower_mark_eV": -4.3, "upper_mark_eV": -0.9}}, "shares_within_0.3_eV_of_the_valence_band_top_percent": {"Np 5f": 74, "Te 5p": 22, "Sb 5p": 1, "Sb 5s": 1, "the rest": 1}, "shares_within_0.3_eV_of_the_conduction_band_bottom_percent": {"Sb 5p": 53, "Te 5p": 16, "Te 5s": 12, "Np 5f": 6, "Np 6d": 1, "the rest": 13}, "shares_of_the_highest_filled_state_percent": {"Np 5f": 68, "Te 5p": 30, "Sb 5p": 1, "the rest": 1}, "shares_of_the_lowest_empty_state_percent": {"Sb 5p": 57, "Te 5s": 16, "Te 5p": 8, "Np 5f": 6, "the rest": 13}}, "structure": {"cell": {"a": 8.828, "c": 22.417}, "sites": [["Na", "3a", 0, 0, 0], ["Na", "9e", 0.5, 0, 0], ["Np", "3b", 0, 0, 0.5], ["Sb", "9d", 0.5, 0, 0.5], ["Te", "6c", 0, 0, 0.2446], ["Te", "18h", 0.1639, 0.8361, 0.0874]], "relaxed_in": "r²SCAN+rVV10", "starting_structure": "a calculated one from the Alexandria database"}, "ground_state": {"method": "r²SCAN+rVV10", "program": "our DFT code", "energy_above_hull_meV_per_atom": 7, "magnetic_order": "antiferromagnetic"}, "notes_on_the_results": {"notes": ["Part of Np 6d lies far down, among the s bands, which pull its lower mark down to −10.9 eV, and can pull its centre too, which comes out at −3.40 eV, so neither is given as a value.", "Part of Sb 5p lies far down, among the s bands, which pull its lower mark down to −9.0 eV, and can pull its centre too, which comes out at −3.95 eV, so neither is given as a value."]}, "run_times": {"this_property": ["Our DFT code, r²SCAN+rVV10 single point with density of states (32 atoms, 48 k-points, 210-point k-mesh for the density of states, spin-polarised): 6.5 min on 16 vCPUs (AMD EPYC)."]}}